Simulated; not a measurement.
{"property": "how strain changes a point defect's energies", "host": "B2 NiAl", "formula": "NiAl", "defect": "Rh on a site of Al", "symbol": "Rh_Al", "method": "Plane-wave PAW DFT, in a supercell of 128 sites with 6×6×6 k-points, Methfessel–Paxton smearing of 0.2 eV and the defect's own symmetry, at 0 K and without vibrations, dispersion or spin–orbit coupling. It started on that site and was rattled and relaxed, and no other site was searched. PBEsol relaxed the atoms to 0.005 eV/Å without strain, and to 0.01 at each strain of the series. r²SCAN and RPBE each moved the atoms again, without strain. Each method has its own lattice and elastic constants, and its cutoff's middle is 390 eV in PBEsol, 570 eV in r²SCAN and 390 eV in RPBE. Each relaxed cell was searched for lower electronic states of that symmetry. A strained one starts from the unstrained structure and magnetic order, so another form may come lower under strain. Dipoles come from the stress less the perfect supercell's, averaged over the defect's own symmetry.", "known_error": "On about 4×4×4 k-points the main method (PBEsol, or RPBE in Fe, Co and Ni) missed 63 measured volumes of solutes and vacancies in elemental metals by just over 25% of their mean size on average, with every clear sign right, which narrowly fails a mark that was set beforehand. It was worst in iron and for both vacancies that were checked, whose contractions came out about twice the measured ones. No compound was checked. The series' departures from straight lines depend on the k-mesh, and are unsure.", "definitions": "Strain and stress are positive in tension. The conventional cell's a lies along x and its b in the plane of x and y, and tensors are listed as xx, yy, zz, yz, xz and xy. The elastic dipole is minus the formation energy's slope in the strain, with the atoms' chemical potentials fixed. The relaxation volume is that energy's slope in the pressure, where 1 Å³ is 6.24 meV/GPa. It's the crystal's change of volume at a fixed number of sites. An atom's listed neighbours are only its nearest, and may leave out bonds that are over about a tenth longer. Under biaxial strain the crystal is a film on the named plane with a free face, and under uniaxial stress a bar along the named direction with free sides, both by linear elasticity.", "notes": [], "host_crystal": {"space_group": "Pm-3m", "a_b_c_Å": {"PBEsol": [2.862, 2.862, 2.862], "r²SCAN": [2.864, 2.864, 2.864], "RPBE": [2.916, 2.916, 2.916]}, "volume_per_atom_Å3": {"PBEsol": 11.72, "r²SCAN": 11.74, "RPBE": 12.4}, "bulk_modulus_GPa": {"PBEsol": 173, "r²SCAN": 176, "RPBE": 149}, "elastic_constants_in_PBEsol_GPa": {"C11": 225, "C12": 147, "C44": 128}}, "structure_in_PBEsol": {"point_group_within_0.04_Å": "m-3m", "in_words": "One Rh has 8 Ni at 2.58 Å and 6 Al at 2.76 Å, and lies on a site of Al, which in the perfect crystal has 8 neighbours at a mean 2.48 Å.", "nearest_atoms_Å": ["Rh 0.00 0.00 0.00", "Ni -1.49 -1.49 -1.49", "Ni -1.49 -1.49 1.49", "Ni 1.49 -1.49 -1.49", "Ni 1.49 -1.49 1.49", "Ni -1.49 1.49 -1.49", "Ni -1.49 1.49 1.49", "Ni 1.49 1.49 -1.49", "Ni 1.49 1.49 1.49", "Al 0.00 0.00 2.76", "Al 2.76 0.00 0.00", "Al 0.00 0.00 -2.76", "Al 0.00 2.76 0.00", "Al -2.76 0.00 0.00", "Al 0.00 -2.76 0.00"]}, "Bader_charges_and_volumes_in_PBEsol": "Rh -0.92 e and 17.0 Å³; the perfect host's Al +1.74 e and 6.2 Å³; the perfect host's Ni -1.74 e and 17.2 Å³", "elastic_dipole_eV": {"PBEsol": [1.2, 1.2, 1.2, 0.0, 0.0, 0.0], "r²SCAN": [1.4, 1.4, 1.4, 0.0, 0.0, 0.0], "RPBE": [1.5, 1.5, 1.5, 0.0, 0.0, 0.0]}, "relaxation_volume_Å3": {"PBEsol": 1.1, "r²SCAN": 1.3, "RPBE": 1.6}, "slopes_of_the_formation_energy": {"meV_per_%_of_biaxial_strain": {"(0 0 1)": {"PBEsol": -8, "r²SCAN": -10, "RPBE": -10}}, "meV_per_%_of_strain_under_uniaxial_stress": {"[1 0 0]": {"PBEsol": -3, "r²SCAN": -3, "RPBE": -3}}}, "agreement_of_the_methods": "Each of the defect's volumes and slopes has 3 methods. Of the 2 that aren't close to zero, they agree on every sign, and their range is a median 25% of the largest size.", "series_in_PBEsol": {"hydrostatic_pressure": {"volume_change_%": [-1.5, 0.0, 1.5], "pressure_GPa": [2.68, 0.0, -2.5], "defect": {"change_in_formation_energy_meV": [19, 0, -17], "mean_distance_from_Rh_to_its_8_nearest_Ni_Å": [2.571, 2.584, 2.598]}}, "biaxial_strain_on_(0 0 1)": {"strain_%": [-2.0, -1.0, 0.0, 1.0, 2.0], "stress_GPa": [-3.42, -1.75, 0.0, 1.86, 3.87], "volume_change_per_unit_strain": 0.69, "defect": {"change_in_formation_energy_meV": [-51, -9, 0, -24, -76], "mean_distance_from_Rh_to_its_8_nearest_Ni_Å": [2.571, 2.579, 2.584, 2.592, 2.6]}}, "uniaxial_stress_along_[1 0 0]": {"strain_%": [-1.0, 0.0, 1.0], "stress_GPa": [-1.16, 0.0, 1.02], "volume_change_per_unit_strain": 0.21, "defect": {"change_in_formation_energy_meV": [-3, 0, -9], "mean_distance_from_Rh_to_its_8_nearest_Ni_Å": [2.584, 2.584, 2.587]}}}, "run_times": ["PBEsol relaxation, in the DFT code (128 atoms): 31 s on 32 vCPUs (Intel Xeon).", "PBEsol relaxation and search for lower states of the perfect supercell, in the DFT code (128 atoms): 56 s on 32 vCPUs (AMD EPYC).", "PBEsol relaxation and search for lower states, in the DFT code (128 atoms): 270 s on 32 vCPUs (Intel Xeon).", "PBEsol relaxations and searches for lower states under strain of the perfect supercell, in the DFT code, 3 runs (128 atoms): 116 to 393 s each on 32 vCPUs (AMD EPYC).", "PBEsol relaxations and searches for lower states under strain, in the DFT code, 3 runs (128 atoms): 202 to 1,569 s each on 32 vCPUs (AMD EPYC, Intel Xeon).", "r²SCAN relaxation and search for lower states of the perfect supercell, in the DFT code (128 atoms): 123 s on 32 vCPUs (AMD EPYC).", "r²SCAN relaxation and search for lower states, in the DFT code (128 atoms): 303 s on 32 vCPUs (AMD EPYC).", "RPBE relaxation and search for lower states of the perfect supercell, in the DFT code (128 atoms): 76 s on 32 vCPUs (AMD EPYC).", "RPBE relaxation and search for lower states, in the DFT code (128 atoms): 175 s on 32 vCPUs (Intel Xeon)."]}